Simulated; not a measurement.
{"material": "amorphous SiO₂/largely crystalline HfO₂ with an oxide layer of 50% Ba and 50% Th", "family": "dipole layers between amorphous silica and largely crystalline hafnia", "design": {"dopant": "Ba", "codopant": "Th", "share": 50}, "added_cations_1e14_per_cm2": {"Ba": 3.63, "Th": 3.63}, "method": "Learned potentials made this structure. NEP89 quenched the two films, and PET-MAD relaxed them, and then, with every mass set to 25 u, melted the middle of the stack at 5000 K, held it at 3200 K for 4.5 ps, cooled it to 1400 K in 9 ps and then to 100 K, and relaxed it. r²SCAN at 500 eV (PAW, Γ point, dipole correction) then relaxed it for up to 12 steps, towards 0.12 eV/Å. Atoms tagged 0 stayed where the potentials put them, and those tagged 2 moved as one body. The undoped stacks' and crystalline oxides' values were calculated beforehand in the DFT code, with the same PAW files. A threshold shift is the vacuum step of a blank, which is the same stack with a layer of HfO₂, less this stack's.", "check_against_measurements": "This method missed its check: for six elements, differences between mean shifts were 0.32 V off, where 0.25 was allowed and predicting no change gives 0.44. That supports a large change's direction, and not its size. The other quantities are unchecked. No measured shift was compared for Ba. No measured shift was compared for Th.", "limits": "There is no silicon channel, gate metal or fixed charge, and the layer was put at the interface by hand. The potentials have no explicit long-range electrostatics. PET-MAD's energies favour large dipoles more than r²SCAN's do, so it probably exaggerates differences between layers. The slab's free faces can set its gap. The melt's height is fixed by an assumed volume for each oxide, which the added thickness mostly repeats.", "note": "This is one small glass. Its step scatters from glass to glass by 0.6 to 1.2 V, depending on the layer, so only the mean of many is a prediction. A state's shares are as the DFT code divides it among the atoms, and another division would give other shares.", "zero_of_the_shifts": "The blank only adds HfO₂ to HfO₂, which should shift nothing, yet its vacuum step lies 0.26 ± 0.05 V from that of the stack with no layer, for an unknown cause. So the zero of these shifts is unsure by about that much, and those from the blank were mostly more negative than the measured ones.", "threshold_shift_of_all_cells_V": {"mean": -1.018, "standard_error": 0.074, "cells": 128, "mean_from_the_stack_with_no_layer": -0.753}, "r2SCAN": {"vacuum_step_hafnia_less_silica_eV": 0.601, "slab_gap_eV": 3.644, "highest_filled_state_shares": {"Si": 0.0, "O": 0.95, "Hf": 0.04, "Th": 0.0, "Ba": 0.0}, "lowest_empty_state_shares": {"Si": 0.29, "O": 0.69, "Hf": 0.0, "Th": 0.01, "Ba": 0.02}, "threshold_shift_V": -2.433, "largest_force_left_eV_per_angstrom": 0.31, "dopants": {"Ba": {"effective_coordination_number": 5.78, "oxygen_bond_angstrom": 2.736, "share_of_its_oxygens_on_Si": 0.57, "share_of_its_oxygens_on_Hf": 0.33}, "Th": {"effective_coordination_number": 5.93, "oxygen_bond_angstrom": 2.356, "share_of_its_oxygens_on_Si": 0.52, "share_of_its_oxygens_on_Hf": 0.43}}, "Si_O_Si_bridges": 42, "oxygens_on_one_Si": 12, "O_O_bonds": 0}, "structure_from_the_learned_potentials": {"cell_angstrom": [10.5, 10.5, 30.0], "elements": "Si O O O O Si O Si O O O O O O O O Si O O O O Si Si O Si Si Si Si O O O O O O O O O Si O O O Si Si O O O Si O Si Si Si Si O O Si O O O O O O O Si Si O O Si Si O Si O O Hf O O O Hf O O Hf O Hf Hf Hf O O O Hf Hf Hf O O O O O O O O O O O Hf O Hf Hf O O O Hf Hf O Hf O Hf O O O O O Hf Hf O O O O O Hf O O O O Hf Hf O Hf O O O O O O O Hf Hf Th O O O O Ba Ba O O O Ba Th Ba O Th Th O O O O", "tags": "11111001100110100000000001110111011111111100100110011011011010110000000121211111112121121212121212212222112111111121222221222111221221112222122211111111111111111111", "positions_angstrom": [[1.538, 9.571, 11.574], [7.442, 5.971, 14.436], [6.622, 1.243, 12.521], [2.456, 10.302, 12.668], [4.167, 0.124, 10.531], [8.188, 0.898, 6.954], [1.486, 5.811, 5.305], [5.76, 2.671, 12.786], [0.835, 5.955, 12.147], [5.612, 6.841, 7.302], [10.018, 4.666, 8.564], [8.14, 3.251, 10.14], [9.56, 4.82, 13.506], [2.063, 1.444, 7.925], [8.769, 9.004, 10.509], [3.98, 1.221, 5.976], [5.26, 0.381, 6.547], [0.76, 6.857, 7.62], [5.217, 0.581, 8.148], [10.128, 4.132, 6.058], [8.543, 2.496, 7.281], [6.962, 6.324, 8.1], [1.515, 7.2, 6.214], [6.756, 0.891, 6.142], [4.861, 9.972, 9.256], [2.028, 6.507, 11.22], [9.51, 2.511, 10.648], [8.143, 0.935, 13.056], [9.312, 0.175, 5.98], [10.198, 2.06, 16.241], [2.017, 8.109, 11.041], [5.223, 7.769, 12.732], [3.102, 7.544, 6.428], [0.091, 9.359, 12.265], [3.429, 6.024, 11.847], [5.795, 3.525, 11.32], [6.272, 9.394, 9.881], [0.385, 4.46, 12.625], [1.495, 0.026, 10.226], [10.321, 1.717, 9.438], [6.566, 5.378, 9.412], [8.66, 1.548, 16.236], [1.259, 4.335, 6.018], [4.125, 8.691, 8.563], [1.785, 5.713, 9.798], [7.865, 5.227, 7.235], [2.407, 1.551, 6.295], [7.68, 5.309, 11.756], [8.318, 5.858, 13.135], [0.943, 5.465, 8.441], [9.067, 4.085, 7.313], [7.744, 9.151, 9.271], [6.485, 3.39, 13.975], [0.387, 9.993, 7.844], [9.091, 8.807, 12.085], [8.134, 9.789, 12.979], [1.448, 0.438, 5.599], [9.152, 1.529, 11.909], [8.116, 0.116, 16.847], [7.754, 7.709, 8.533], [0.046, 3.624, 11.219], [8.077, 10.421, 8.299], [7.032, 4.381, 10.63], [4.137, 6.646, 13.255], [0.643, 8.482, 5.662], [5.111, 9.277, 6.223], [0.287, 9.986, 6.221], [4.492, 8.036, 7.106], [2.027, 2.975, 5.561], [0.948, 0.635, 8.845], [1.867, 4.512, 7.522], [4.287, 2.023, 12.928], [8.445, 9.798, 23.156], [6.289, 4.457, 18.858], [4.564, 9.791, 24.643], [7.829, 6.038, 17.098], [10.164, 1.016, 20.589], [8.816, 1.137, 19.116], [8.506, 8.083, 19.001], [2.158, 6.241, 19.217], [6.014, 9.722, 20.492], [4.755, 8.081, 20.576], [0.61, 1.037, 24.253], [2.188, 9.796, 19.233], [7.33, 1.049, 22.873], [8.715, 6.25, 20.945], [3.539, 7.935, 18.975], [5.861, 1.044, 24.267], [7.617, 6.122, 19.048], [3.202, 6.282, 23.162], [0.716, 6.292, 20.681], [1.755, 9.784, 24.681], [5.976, 6.51, 20.274], [4.564, 6.286, 24.644], [3.498, 4.509, 19.105], [1.756, 6.282, 24.681], [0.729, 9.783, 20.789], [7.009, 6.298, 24.695], [1.759, 2.783, 24.68], [1.007, 4.385, 18.962], [4.614, 4.542, 22.679], [0.612, 8.035, 24.258], [4.61, 1.039, 22.681], [0.611, 4.535, 24.257], [2.234, 2.794, 19.505], [3.453, 9.813, 20.942], [4.567, 2.794, 24.636], [6.028, 9.272, 17.805], [7.535, 2.824, 19.281], [10.03, 8.083, 20.494], [3.682, 1.195, 19.035], [4.965, 1.074, 20.587], [0.791, 2.786, 20.931], [10.151, 4.527, 20.601], [9.857, 1.049, 22.67], [6.034, 2.834, 20.773], [9.861, 8.043, 22.674], [4.614, 8.034, 22.684], [9.814, 9.798, 24.628], [5.861, 4.544, 24.269], [8.447, 6.298, 23.162], [5.179, 6.64, 16.497], [7.332, 8.046, 22.876], [7.01, 2.796, 24.689], [7.007, 9.796, 24.686], [8.712, 9.807, 20.961], [4.918, 4.614, 20.483], [6.286, 1.206, 18.905], [2.083, 1.034, 22.865], [9.816, 6.293, 24.635], [8.718, 2.848, 21.021], [8.445, 2.799, 23.158], [3.2, 9.785, 23.164], [3.513, 2.774, 21.066], [7.554, 9.955, 19.003], [3.502, 6.296, 21.021], [9.859, 4.546, 22.673], [2.088, 8.033, 22.872], [7.332, 4.551, 22.878], [2.084, 4.534, 22.867], [8.876, 4.47, 19.02], [9.818, 2.794, 24.63], [5.863, 8.042, 24.271], [3.2, 2.786, 23.159], [5.939, 4.616, 15.829], [0.977, 8.13, 18.976], [1.146, 1.085, 19.052], [2.887, 9.941, 17.207], [8.384, 1.36, 14.56], [2.949, 2.747, 10.988], [2.014, 1.719, 14.973], [4.613, 5.391, 14.114], [3.088, 7.572, 14.109], [8.892, 7.351, 12.725], [10.052, 4.692, 16.631], [4.743, 9.943, 12.78], [7.326, 8.249, 15.751], [1.994, 6.314, 17.194], [3.379, 7.795, 16.363], [4.987, 0.684, 17.009], [7.697, 2.75, 16.903], [4.456, 2.659, 16.246], [1.481, 3.572, 13.339], [4.892, 9.986, 14.97]]}, "structure_after_r2SCAN": {"cell_angstrom": [10.5, 10.5, 30.0], "elements": "Si O O O O Si O Si O O O O O O O O Si O O O O Si Si O Si Si Si Si O O O O O O O O O Si O O O Si Si O O O Si O Si Si Si Si O O Si O O O O O O O Si Si O O Si Si O Si O O Hf O O O Hf O O Hf O Hf Hf Hf O O O Hf Hf Hf O O O O O O O O O O O Hf O Hf Hf O O O Hf Hf O Hf O Hf O O O O O Hf Hf O O O O O Hf O O O O Hf Hf O Hf O O O O O O O Hf Hf Th O O O O Ba Ba O O O Ba Th Ba O Th Th O O O O", "tags": "11111001100110100000000001110111011111111100100110011011011010110000000121211111112121121212121212212222112111111121222221222111221221112222122211111111111111111111", "positions_angstrom": [[1.633, 9.617, 11.578], [7.518, 6.058, 14.277], [6.742, 1.318, 12.341], [2.53, 10.46, 12.597], [4.137, 0.139, 10.486], [8.188, 0.898, 6.954], [1.486, 5.811, 5.305], [5.836, 2.693, 12.684], [1.043, 5.979, 12.152], [5.612, 6.841, 7.302], [10.018, 4.666, 8.564], [8.162, 3.279, 10.034], [9.66, 4.866, 13.369], [2.063, 1.444, 7.925], [8.855, 9.033, 10.43], [3.98, 1.221, 5.976], [5.26, 0.381, 6.547], [0.76, 6.857, 7.62], [5.217, 0.581, 8.148], [10.128, 4.132, 6.058], [8.543, 2.496, 7.281], [6.962, 6.324, 8.1], [1.515, 7.2, 6.214], [6.756, 0.891, 6.142], [4.861, 9.972, 9.256], [2.167, 6.563, 11.159], [9.566, 2.585, 10.503], [8.262, 1.001, 12.834], [9.312, 0.175, 5.98], [10.453, 2.334, 15.894], [2.112, 8.171, 10.992], [5.664, 7.76, 12.34], [3.102, 7.544, 6.428], [0.189, 9.353, 12.252], [3.627, 6.136, 11.683], [5.808, 3.541, 11.223], [6.285, 9.424, 9.889], [0.493, 4.48, 12.516], [1.475, 0.061, 10.226], [10.361, 1.791, 9.3], [6.534, 5.377, 9.37], [8.924, 1.874, 15.874], [1.259, 4.335, 6.018], [4.125, 8.691, 8.563], [1.81, 5.771, 9.762], [7.865, 5.227, 7.235], [2.407, 1.551, 6.295], [7.769, 5.319, 11.635], [8.409, 5.886, 13.004], [0.943, 5.465, 8.441], [9.067, 4.085, 7.313], [7.752, 9.153, 9.266], [6.513, 3.51, 13.827], [0.387, 9.993, 7.844], [9.192, 8.837, 11.998], [8.241, 9.855, 12.86], [1.448, 0.438, 5.599], [9.272, 1.497, 11.667], [8.309, 0.466, 16.495], [7.754, 7.709, 8.533], [0.092, 3.694, 11.102], [8.077, 10.421, 8.299], [7.05, 4.389, 10.562], [4.447, 6.866, 12.957], [0.643, 8.482, 5.662], [5.111, 9.277, 6.223], [0.287, 9.986, 6.221], [4.492, 8.036, 7.106], [2.027, 2.975, 5.561], [0.948, 0.635, 8.845], [1.867, 4.512, 7.522], [4.412, 1.977, 12.904], [9.145, 10.309, 22.574], [6.946, 4.958, 18.241], [5.264, 10.302, 24.061], [8.892, 6.636, 16.65], [10.828, 1.539, 19.993], [9.412, 1.608, 18.564], [9.105, 8.603, 18.524], [2.806, 6.718, 18.719], [6.741, 10.31, 20.266], [5.513, 8.67, 19.865], [1.31, 1.548, 23.672], [2.818, 10.271, 18.7], [8.03, 1.56, 22.291], [9.403, 6.723, 20.341], [4.072, 8.417, 18.418], [6.561, 1.555, 23.685], [8.333, 6.586, 18.508], [3.902, 6.794, 22.58], [1.379, 6.774, 20.147], [2.455, 10.296, 24.099], [6.65, 7.013, 19.695], [5.264, 6.797, 24.062], [4.192, 4.992, 18.495], [2.456, 6.793, 24.099], [1.403, 10.307, 20.208], [7.709, 6.809, 24.113], [2.459, 3.294, 24.098], [1.682, 4.862, 18.415], [5.314, 5.053, 22.097], [1.312, 8.546, 23.676], [5.31, 1.55, 22.1], [1.311, 5.046, 23.675], [2.927, 3.266, 18.907], [4.132, 10.28, 20.359], [5.267, 3.305, 24.054], [6.366, 9.562, 17.858], [8.146, 3.296, 18.77], [10.696, 8.571, 19.929], [4.295, 1.573, 18.52], [5.601, 1.593, 20.08], [1.494, 3.258, 20.34], [10.828, 4.985, 20.032], [10.557, 1.56, 22.088], [6.698, 3.391, 20.231], [10.561, 8.554, 22.092], [5.314, 8.545, 22.102], [10.514, 10.309, 24.046], [6.561, 5.056, 23.687], [9.147, 6.809, 22.58], [5.869, 7.001, 16.385], [8.032, 8.557, 22.295], [7.71, 3.307, 24.107], [7.707, 10.307, 24.104], [9.42, 10.326, 20.417], [5.58, 5.17, 19.911], [6.879, 1.654, 18.464], [2.783, 1.546, 22.284], [10.516, 6.804, 24.053], [9.417, 3.318, 20.457], [9.145, 3.31, 22.576], [3.9, 10.296, 22.582], [4.187, 3.283, 20.47], [8.148, 10.413, 18.699], [4.193, 6.798, 20.415], [10.559, 5.057, 22.091], [2.788, 8.544, 22.29], [8.032, 5.062, 22.296], [2.784, 5.045, 22.285], [9.526, 4.872, 18.469], [10.518, 3.305, 24.048], [6.563, 8.553, 23.689], [3.9, 3.297, 22.577], [6.112, 4.843, 15.706], [1.565, 8.61, 18.409], [1.774, 1.595, 18.395], [3.462, 10.368, 16.638], [8.606, 1.594, 14.245], [2.915, 2.55, 11.031], [2.24, 1.729, 15.008], [4.643, 5.831, 14.161], [3.555, 8.138, 13.572], [9.007, 7.371, 12.596], [10.797, 5.108, 16.131], [4.89, 9.895, 12.643], [7.875, 8.496, 15.46], [2.635, 6.738, 16.678], [4.086, 8.171, 15.963], [5.636, 1.026, 16.601], [7.938, 3.072, 16.458], [4.698, 2.943, 16.07], [1.568, 3.559, 13.215], [5.503, 9.96, 14.755]]}, "run_times": ["melt and quench of 2 cells with the learned potential PET-MAD, 64 runs (164 atoms): 2,105 to 6,146 s each on 4 vCPUs (AMD EPYC, Intel Xeon).", "r²SCAN relaxation, 128 runs (164 atoms): 163 to 2,644 s each on 16 vCPUs (AMD EPYC, Intel Xeon).", "HSE06 single point, 4 runs (164 atoms): 470 to 730 s each on 16 vCPUs (AMD EPYC, Intel Xeon)."]}